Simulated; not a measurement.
{"formula": "PbZrO3", "space_group": "Pbam", "property": "a dopant's or impurity's charge states, levels and formation energy", "of": {"defect": "Gd on Zr's site"}, "series": ["Guests on Zr's site in PbZrO3 (Pbam)", "Gd on Zr's site in different crystals"], "results": {"r²SCAN": {"method": {"name": "r²SCAN supercell at one k-point, searched from several starting structures in PBEsol, corrected for its size, and set against HSE06's band edges, with the energies of the states that are stable or nearly so from a larger supercell of 160 atoms, with the 4f electrons of Gd held in the core, as many as Gd³⁺ has", "program": "VASP 6.6.1 for the supercells and the alignment of the band edges, and our DFT code for the host's permittivities, gap in HSE06 and competing phases, with our own scripts for the search, the relaxations and the size correction", "known_error": "As it's run here, 23 levels of single acceptors were 0.20 eV from measured ones on average, or 48% of their mean depth, and mostly too deep. It gave no value for 1 more, which may be the harder ones. The tests of the method as it's run here weren't blind: the calculation, and our rules for which values count, were refined after results on those cases had been seen, though nothing was fitted to them. With earlier builds and no larger supercell, a blind test missed our pass mark on 15 acceptors, whose depths were 0.20 eV from measured ones on average (75% of the mean depth), and mostly too large. Any level at which the 4f shell of Gd gains or loses an electron is missing, and so is any charge that needs one. Localised holes have come out as much as 0.8 eV too deep, which for Zn in Ga₂O₃ was 108% of the measured depth. Formation energies were checked only for 8 interstitial 3d metals in Si, and were 0.43 eV (16%) from measured ones on average, and mostly too low.", "formation_energies": "They are VASP's, all raised by 0.26 eV, which is our DFT code's difference from it on single points at a charge of −1, each with its own elements. That is because VASP's PAW files here are lighter."}, "values": {"host_band_gap_in_HSE06_eV": 3.85, "stable_charges": null, "transition_levels": [{"charges": "0/-1", "above_valence_band_eV": null, "below_conduction_band_eV": null}], "formation_energy_with_fermi_level_at_valence_band_top_eV": {"0": null, "-1": 2.14}, "formation_energy_with_fermi_level_in_mid_gap_eV": 0.22, "growth_for_these_energies": {"favours_the_defect": "most", "chemical_potentials_from_elements_at_0_K_eV": {"Gd": -7.91, "Zr": -9.04}, "in_equilibrium_with": ["the phases into which the crystal would decompose, in its place", "O₂ gas at 1000 K and 1 bar", "solid ZrO₂ from the Materials Project", "solid Gd₄Zr₃O₁₂ (structure by analogy)"]}, "unpaired_electrons_outside_4f_shells": {"0": 1, "-1": 0}}, "bader_charges": {"method": "Bader's partition of r²SCAN's density in our DFT code, on VASP's structures and spins, in units of e. They are usually much smaller than formal charges.", "by_the_cell's_charge": {"+1": {"guest": 2.2, "atom_that_it_replaces": 2.67, "nearest_neighbours": [{"element": "O", "count": 6, "mean_charge": -1.31, "in_the_perfect_crystal": -1.35}]}, "−1": {"guest": 2.18, "atom_that_it_replaces": 2.67, "nearest_neighbours": [{"element": "O", "count": 6, "mean_charge": -1.34, "in_the_perfect_crystal": -1.35}]}}}, "second_code": {"method": "Our DFT code repeated the stable states in r²SCAN as single points on VASP's structures and spins, with its own PAW files and its own energies of the elements. It then searched each for a lower electronic state, with the spin free and the atoms held. The structures, the band edges, any change in a larger supercell and any hydrogen-like estimate are taken from the first calculation, so those aren't checked.", "formation_energy_from_the_elements_in_mid_gap": {"VASP_eV": 1.09, "dft_eV": 1.35, "difference_as_percent": 23.6}, "search_by_charge": {"+1": "It found no state more than 0.05 eV lower.", "−1": "It found no state more than 0.05 eV lower."}}}, "HSE06": {"method": {"name": "HSE06 supercell at one k-point, with the atoms relaxed from where r²SCAN left them after a search in PBEsol, and corrected for its size, with r²SCAN's changes of energy in a larger supercell of 160 atoms, with the 4f electrons of Gd held in the core, as many as Gd³⁺ has", "program": "Our DFT code, after the semilocal runs in VASP 6.6.1, with our own scripts for the search, the relaxations and the size correction", "known_error": "As it's run here, 22 levels of single acceptors were 0.12 eV from measured ones on average, or 29% of their mean depth. It gave no value for 2 more, which may be the harder ones. The tests of the method as it's run here weren't blind: the calculation, and our rules for which values count, were refined after results on those cases had been seen, though nothing was fitted to them. Any level at which the 4f shell of Gd gains or loses an electron is missing, and so is any charge that needs one. It usually binds a localised hole less deeply than the study in r²SCAN does."}, "values": {"host_band_gap_eV": 3.93, "stable_charges": null, "transition_levels": [{"charges": "+1/-1", "above_valence_band_eV": null, "below_conduction_band_eV": null}]}}, "DD-RSH-CAM": {"method": {"name": "DD-RSH-CAM supercell at one k-point, with the atoms relaxed from where r²SCAN left them after a search in PBEsol, and corrected for its size, with r²SCAN's changes of energy in a larger supercell of 160 atoms, with the 4f electrons of Gd held in the core, as many as Gd³⁺ has", "program": "Our DFT code, after the semilocal runs in VASP 6.6.1, with our own scripts for the search, the relaxations and the size correction", "known_error": "As it's run here, 20 levels of single acceptors were 0.53 eV from measured ones on average, or 122% of their mean depth, and mostly too deep. We count that as a miss. It gave no value for 4 more, which may be the harder ones. The tests of the method as it's run here weren't blind: the calculation, and our rules for which values count, were refined after results on those cases had been seen, though nothing was fitted to them. Any level at which the 4f shell of Gd gains or loses an electron is missing, and so is any charge that needs one. Localised holes have come out over 1 eV too deep, which for Li in MgO is over 150% of the measured depth."}, "values": {"host_band_gap_eV": 4.42, "stable_charges": null, "transition_levels": [{"charges": "+1/-1", "above_valence_band_eV": null, "below_conduction_band_eV": null}]}}}, "agreement": "No functional gave this defect settled charges or levels, so there are none to compare.", "formation_energy_from_the_elements_in_mid_gap": {"about": "The guest comes from its element at 0 K, and any atom that it replaces returns to its own, so no compound limits their chemical potentials. The Fermi level is in the middle of HSE06's gap, and each method has its own lowest charge there. The elements have r²SCAN's structures and magnetic orders in each method, but for weak moments and moves worth under 0.05 eV, and any change that r²SCAN found in a larger supercell is added in each. Unless it's noted otherwise, the r²SCAN and rev-vdW-DF2 values are VASP's, shifted by our DFT code's difference from it on single points in r²SCAN. The HSE06 value comes from the same code and supercells as its levels, with no dispersion forces. The rev-vdW-DF2 value comes from single points in VASP on r²SCAN's structures and spins, at each charge within 0.5 eV of the lowest in r²SCAN. HSE06's and rev-vdW-DF2's formation energies haven't been checked against measurements. HSE06's value rests on elemental Zr, and a hybrid is poorly suited to a metal with partly filled d bands. The shift of VASP's values is 0.26 eV upwards. The 4f electrons of Gd are held in the core, in the metal too, which may move all these values alike by some tenths of an eV.", "r²SCAN": {"program": "VASP, shifted towards our DFT code", "charge": -1, "energy_eV": 1.35}, "HSE06": {"program": "our DFT code", "charge": -1, "energy_eV": 1.35, "by_charge_with_fermi_level_at_valence_band_top_eV": {"−1": 3.32}}, "rev-vdW-DF2": {"program": "VASP, shifted towards our DFT code", "charge": -1, "energy_eV": 1.28}, "agreement": {"on_the_sign": "they agree", "spread_eV": 0.07, "spread_as_percent_of_the_mean_size": 5}}, "explaining_quantities": {"about": "These are for the first supercell, and the charges that came out stable, except those whose energy is only an estimate. Each functional relaxes from the last one's structure, and stops once it's predicted to gain under 8 meV more (16 in r²SCAN, after its first step), so distances may be a few hundredths of an Å off its own minimum, or still the last one's. One k-point can split bonds that should be equal, by as much as 6% for a soft centre in a narrow gap, and so a splitting of that size doesn't show a real distortion. A guest's move off its site may be false too. Orbitals are Kohn–Sham ones at the supercell's one k-point, which misses the band edges, and count from that functional's own valence-band top with no correction for the cell's charge, so they aren't transition levels. The nearest atoms needn't all be bonded.", "host_band_edges_on_r²SCAN's_structure_with_the_mean_potentials_aligned": {"r²SCAN": {"valence_band_top_eV": 0.0, "conduction_band_bottom_eV": 3.27}, "HSE06": {"valence_band_top_eV": -0.44, "conduction_band_bottom_eV": 3.41}}, "host_static_permittivity_in_r²SCAN_principal_values": [45.6, 101.4, 156.6], "r²SCAN": {"moments_and_shares": "within VASP's atomic spheres", "nearest_atoms_of_the_replaced_atom_Å": {"O": [2.05, 2.06, 2.1, 2.11, 2.16, 2.21]}, "by_charge": {"+1": {"is_settled": false, "nearest_atoms_Å": {"O": [2.2, 2.23, 2.26, 2.32, 2.33, 2.34]}, "guest_off_its_site_Å": 0.07, "largest_move_of_a_host_atom_Å": 0.83, "the_cell's_moment_μB": 0, "highest_filled_orbital": {"eV": -0.1, "percent_on_the_guest": 0}, "lowest_empty_orbital": {"eV": 1.42, "percent_on_the_guest": 1}}, "-1": {"is_settled": false, "nearest_atoms_Å": {"O": [2.2, 2.21, 2.25, 2.27, 2.3, 2.33]}, "guest_off_its_site_Å": 0.04, "largest_move_of_a_host_atom_Å": 0.26, "the_cell's_moment_μB": 0, "highest_filled_orbital": {"eV": -0.18, "percent_on_the_guest": 0}, "lowest_empty_orbital": {"eV": 3.89, "percent_on_the_guest": 1}}}}, "HSE06": {"moments_and_shares": "Hirshfeld's and Voronoi's, in our DFT code", "nearest_atoms_of_the_replaced_atom_Å": {"O": [2.03, 2.05, 2.09, 2.11, 2.16, 2.22]}, "by_charge": {"+1": {"is_settled": false, "nearest_atoms_Å": {"O": [2.21, 2.24, 2.26, 2.33, 2.33, 2.34]}, "guest_off_its_site_Å": 0.07, "largest_move_of_a_host_atom_Å": 0.87, "the_cell's_moment_μB": 0, "highest_filled_orbital": {"eV": -0.17, "percent_on_the_guest": 0}, "lowest_empty_orbital": {"eV": 2.31, "percent_on_the_guest": 1}}, "-1": {"is_settled": false, "nearest_atoms_Å": {"O": [2.2, 2.22, 2.26, 2.28, 2.32, 2.36]}, "guest_off_its_site_Å": 0.04, "largest_move_of_a_host_atom_Å": 0.27, "the_cell's_moment_μB": 0, "highest_filled_orbital": {"eV": -0.25, "percent_on_the_guest": 0}, "lowest_empty_orbital": {"eV": 4.55, "percent_on_the_guest": 1}}}}, "DD-RSH-CAM": {"moments_and_shares": "Hirshfeld's and Voronoi's, in our DFT code", "nearest_atoms_of_the_replaced_atom_Å": {"O": [2.01, 2.05, 2.09, 2.1, 2.13, 2.25]}, "by_charge": {"+1": {"is_settled": false, "nearest_atoms_Å": {"O": [2.22, 2.25, 2.26, 2.34, 2.35, 2.38]}, "guest_off_its_site_Å": 0.08, "largest_move_of_a_host_atom_Å": 0.92, "the_cell's_moment_μB": 0, "highest_filled_orbital": {"eV": -0.25, "percent_on_the_guest": 0}, "lowest_empty_orbital": {"eV": 3.1, "percent_on_the_guest": 1}}, "-1": {"is_settled": false, "nearest_atoms_Å": {"O": [2.18, 2.23, 2.25, 2.29, 2.32, 2.39]}, "guest_off_its_site_Å": 0.06, "largest_move_of_a_host_atom_Å": 0.3, "the_cell's_moment_μB": 0, "highest_filled_orbital": {"eV": -0.32, "percent_on_the_guest": 0}, "lowest_empty_orbital": {"eV": 5.04, "percent_on_the_guest": 1}}}}}, "structure": {"host": {"relaxed_in": "r²SCAN", "relaxed_by": "our DFT code", "cell": {"a": 5.916, "b": 11.826, "c": 8.22}, "sites": [["Pb", "4g", 0.2027, 0.1301, 0], ["Pb", "4h", 0.1936, 0.1242, 0.5], ["Zr", "8i", 0.2397, 0.3762, 0.2504], ["O", "4e", 0, 0, 0.2963], ["O", "4f", 0, 0.5, 0.2687], ["O", "4g", 0.1987, 0.9032, 0], ["O", "4h", 0.2235, 0.8446, 0.5], ["O", "8i", 0.0328, 0.2382, 0.2205]], "starting_structure": "a measured one from the Crystallography Open Database"}, "defect_in_r²SCAN": {"supercell_vectors_Å": [[-5.916, 0.0, 8.22], [5.916, 0.0, 8.22], [0.0, 11.826, 0.0]], "the_16_nearest_atoms_from_the_guest_by_charge_Å": {"+1, not settled": [["O", -1.25, -1.78, -0.3], ["O", 0.38, -0.49, 2.15], ["O", 0.42, 0.39, -2.18], ["O", 1.8, -1.42, -0.31], ["O", -1.02, 2.0, 0.61], ["O", 1.74, 1.49, 0.47], ["Pb", 2.76, -0.14, 2.06], ["Pb", 2.78, -0.11, -2.11], ["Pb", 0.63, 2.97, 1.72], ["Pb", -0.16, -2.93, -2.11], ["Pb", -0.17, -3.0, 2.06], ["Pb", 0.36, 2.99, -2.16], ["Pb", -3.09, -0.13, -2.05], ["Pb", -3.18, 0.0, 2.18], ["Zr", 0.0, 0.0, 4.07], ["Zr", -2.8, 2.97, -0.01]], "-1, not settled": [["O", -1.44, 1.62, 0.37], ["O", -1.2, -1.84, -0.18], ["O", 0.46, 0.46, -2.15], ["O", 0.34, -0.48, 2.19], ["O", 1.64, 1.52, 0.51], ["O", 1.87, -1.36, -0.29], ["Pb", 2.7, 0.01, 2.06], ["Pb", 2.78, -0.08, -2.07], ["Pb", 0.38, 2.92, 2.04], ["Pb", -0.24, -2.99, 1.99], ["Pb", -0.19, -2.97, -2.04], ["Pb", 0.34, 3.0, -2.05], ["Pb", -3.17, -0.07, -2.05], ["Pb", -3.19, 0.06, 2.04], ["Zr", 0.03, 0.0, -4.11], ["Zr", -2.85, 2.98, 0.04]]}}}, "notes": {"on all the methods": ["The perfect crystal gains by a distortion that a defect or a carrier set off in another calculation, so it is probably unstable at 0 K. These numbers count from the undistorted form, and a state whose cell has taken up that distortion comes out too low.", "Charges from +1 to −1 were calculated, in a supercell of 80 atoms whose images lie 10.1 Å apart. There, at one mean-value k-point, away from Γ, VASP relaxed 60 defect structures with PBEsol, and then, with r²SCAN, the best at each charge that the defect held. A relaxation stops, often at its first step in the second functional, once it is predicted to gain under 4 meV more in the first or 8 meV in the second (16 after its first step), and that gain is counted. One that runs out of steps may have up to 50 meV left. The size correction (after Kumagai and Oba) uses a static permittivity of 46 to 157 by axis. Of the structures in PBEsol, 16 began from random distortions, at charges of +1 and −1, and four of these came to no usable end. Where PBEsol left other forms near the best there, the lowest few were relaxed in r²SCAN too. Last, at +1, 16 in PBEsol began with two of the host's O atoms joined. That stage found no clearly lower state that is counted. Since the first supercell's size can decide between close structures, two more of them, at a charge of +1, were relaxed in r²SCAN in a larger one too. For the charge +1 such a structure lies 0.23 eV (6% of HSE06's gap) below the earlier choice there, and 0.03 eV above it in the first supercell. It takes that one's place in both cells. A structure that was replaced didn't go on to the hybrids, in which it could be the lower.", "The 4f electrons of Gd are held in the core, so any band edge, level or trapping that they would bring is left out.", "This Gd has no valence electron left to give once the defect's charge is −1, so at +1 the further holes are on the host's atoms.", "Only the nearest neighbours are listed, so longer bonds may be left out.", "Every value leaves out spin–orbit coupling, which in r²SCAN narrows the host's gap by 0.29 eV (9%).", "The host was relaxed with its symmetry kept. On a coarser k-mesh that both codes took, VASP's gap with the supercell's PAW files differs from our DFT code's in HSE06 by +0.016 eV (+0.4%), and in DD-RSH-CAM by +0.048 eV (+1.1%). The conduction-band bottom is set by our DFT code's gap, so depths below it from VASP's cells would change by as much against VASP's own.", "DD-RSH-CAM's share of exact exchange comes from the electronic permittivity in r²SCAN, and wasn't made self-consistent. Fitted to the screening in the random-phase approximation on r²SCAN's bands, its inverse range is 1.36 Å⁻¹.", "The search can still miss a lower structure. In 91 settled defects of a random sample, twelve further random starting structures at each charge that they held lowered the least energy at some Fermi level by over 0.1 eV in 11, in r²SCAN's first supercell. The median of those falls was 0.4 eV (17% of the gap), and the largest 1.9 eV. Counting unstable charges too, 27 of 424 states fell by over 0.1 eV. This record's values include no such further random structures.", "To scale any error here, 0.1 eV is 2.6% of this crystal's gap in HSE06. The tests and other runs of ours that the methods' notes cite mostly used earlier builds of the programs."], "on r²SCAN": ["Aligned by the mean electrostatic potential, HSE06's valence-band top lies 0.45 eV below r²SCAN's, and its conduction-band bottom 0.14 eV above r²SCAN's, whose gap is 3.27 eV with the supercell's settings. Unless it is said below, a deep level stays put while those edges move, so its depth changes by that edge's shift.", "With r²SCAN, VASP also relaxed the states that are stable or nearly so in a larger supercell, of 160 atoms whose images lie 14.4 Å apart, and corrected them likewise. That changed their energies by +0.02 eV at +1, −0.01 eV at 0 with the hole trapped, −0.01 eV at 0 with the hole trapped in another way and −0.03 eV at −1. The results include those changes, while the structures and the relaxation that follows a capture are the first cell's. Any other charge takes the change of the nearest one that was repeated without a trapped carrier, or of that one's earlier structure where the larger cell chose another. Counting from the valence-band top, and with the structures that the larger cell chose, the first cell alone gave (+1/−1) at 0.65 eV. Not all of that is settled.", "At a charge of −1, it has 6 O at 2.20 to 2.33 Å, where Zr had 6 O at 2.04 to 2.21 Å. At a charge of +1, it has 6 O at 2.20 to 2.34 Å, where Zr had 6 O at 2.04 to 2.21 Å, and one O atom has moved 0.8 Å off its site.", "These energies put the crystal 34 meV per atom above its competing phases of other formulas, so it is taken as level with them, which narrows the chemical potentials' range or fixes them.", "The following capture's numbers are only for information, and aren't settled, since the energy of one of its two charges isn't. At a charge of 0 the defect can capture an electron from the conduction-band bottom, which frees 3.44 eV. The atoms then move, by 3.6 amu^½ Å in mass-weighted distance, and give 0.91 eV to phonons, so the emission peaks at 2.53 eV. Of that relaxation, 0.26 eV is the correction for the cell's size, mostly for the ions' polarisation beyond it. The motion and its forces are only those within the cell. By the forces that set off that motion, the phonons' mean energy is 50 meV, and so the Huang–Rhys factor is 18. That makes the band 0.50 eV wide at half its height in the cold, and 0.58 eV at 300 K. The two states' parabolas cross 1.8 eV up, which is the classical barrier to capture without light. Any error in HSE06's gap passes into these energies. This capture is at the level (0/−1), 0.41 eV above the valence-band top and 3.44 eV below the conduction-band bottom. That isn't among the levels above, since the state at a charge of 0 misses being stable by 0.21 eV where it comes nearest. In that state the hole traps itself. 28% of its orbital is on one Pb, with 47% in all on three O nearby. The Pb's 5 bonds to O, of 2.50 to 2.63 Å, shorten by between 0.13 and 0.20 Å. The Pb moves 0.19 Å relative to those neighbours.", "At a charge of +1, but for the move of the valence-band top to HSE06's, holes are bound hardly more deeply than in the perfect crystal, if at all, and may lie on the host. So that charge isn't counted. The charge 0 misses being stable by 0.21 eV. But its hole is taken to move with the valence-band top from r²SCAN to HSE06, which adds 0.45 eV, while those at +1 aren't, with much the same bonds to the guest. So it may be stable, and its energy and levels aren't settled. Whether a charge more positive than 0 is stable isn't known, since that turns on an energy that this method can't give.", "These numbers aren't settled, and are only for information. The charges that came out stable are +1 and −1. With the Fermi level at the valence-band top, the formation energy came out at 0.89 eV at a charge of +1 and 1.73 eV at 0. A localised carrier's energy is from an orbital of the distorted cell without it, and moves with its band edge from r²SCAN to HSE06. Counted from the valence-band top, the runs put the level (+1/−1) at 0.63 eV.", "O₂ is taken as no richer than at 1000 K and 1 bar, and all else is at 0 K. With the Fermi level less than 1.71 eV below the conduction-band bottom its energy is below zero, so it would form until it had pushed the Fermi level back.", "In such a compound of Pb, HSE06's gap may be too wide as well as too narrow, and the levels' depths err with it. The edges' error also passes into the formation energies of charged states, and of those with a shallow or localised carrier.", "The chemical potentials rest on energies at 0 K in r²SCAN, by our DFT code, of the elements, the host and any competing phases, each relaxed within its symmetry and searched for lower magnetic states in small cells. Those phases were picked from lists of known and predicted crystals by earlier calculations and learned potentials' estimates, so one may have been missed. Unmeasured cells that seem to be only the host with a little of the guest weren't counted.", "The potentials depend on a compound of which our lists have no measured structure. If it isn't really so stable, the defect would usually cost less.", "In our DFT code's runs too the 4f electrons of Gd were held in the core, which can put a potential that is counted from the metal some tenths of an eV off.", "Between the charges +1 and −1 this Gd's Bader charge changes by only 0.02 e, so the carriers that make that difference probably lie mostly on the host's atoms."], "on HSE06": ["Our DFT code then relaxed the perfect cell and three of the defect's structures in HSE06, on the same lattice. The perfect cell's atoms moved by up to 0.05 Å, which gained 0.08 eV, and the defect's structures were given the same moves beforehand. The valence-band top and the gap of 3.92 eV are HSE06's by our DFT code for the crystal's own cell, whose atoms were relaxed likewise, but on a k-mesh and with its symmetry kept. That widened the gap by 0.07 eV.", "The study in r²SCAN has these doubts. At a charge of +1, but for the move of the valence-band top to HSE06's, holes are bound hardly more deeply than in the perfect crystal, if at all, and may lie on the host. So that charge isn't counted. The charge 0 misses being stable by 0.21 eV. But its hole is taken to move with the valence-band top from r²SCAN to HSE06, which adds 0.45 eV, while those at +1 aren't, with much the same bonds to the guest. So it may be stable, and its energy and levels aren't settled. Whether a charge more positive than 0 is stable isn't known, since that turns on an energy that this method can't give. The hybrid started only from its structures, so a level beside a charge of +1 isn't settled here either.", "At each structure's end our DFT code searched for a lower electronic state, with the net spin free. The atoms were held in that search, so it can miss a state that is lower only once they have moved. For the states that count it found none more than 0.03 eV lower.", "With r²SCAN, VASP also relaxed the states that are stable or nearly so in a larger supercell, of 160 atoms whose images lie 14.4 Å apart, and corrected them likewise. That changed their energies by +0.02 eV at +1, −0.01 eV at 0 and −0.03 eV at −1. HSE06 wasn't run in that cell, and its energies at those charges are given the same changes. Any other charge takes the change of the nearest one that was repeated without a trapped carrier, or of that one's earlier structure where the larger cell chose another. Where its own hole is spread and not trapped, that state takes the change of the one without it.", "As the Fermi level rises through the gap, the defect's charge seems to go from +1 to −1. (+1/−1) isn't settled, and came out 0.58 eV above the valence-band top and 3.34 eV below the conduction-band bottom. It takes more than one electron at once (negative U), and there the charge 0 lies 0.39 eV higher.", "Counting from the valence-band top, the study from r²SCAN's energies, in HSE06's gap of 3.85 eV on r²SCAN's structure, has (+1/−1) at 0.63 eV. Not all of that study's levels are settled.", "At a charge of −1, it has 6 O at 2.20 to 2.36 Å, where Zr had 6 O at 2.03 to 2.23 Å. At a charge of +1, it has 6 O at 2.21 to 2.34 Å, where Zr had 6 O at 2.03 to 2.23 Å, and one O atom has moved 0.9 Å off its site.", "The defect's own relaxation in HSE06 gained 0.06 eV at +1, 0.03 eV at 0 and 0.03 eV at −1.", "The following capture's numbers are only for information, and aren't settled, since one of its two states isn't counted as stable. At a charge of 0 the defect can capture an electron from the conduction-band bottom, which frees 3.73 eV. The atoms then move, by 3.8 amu^½ Å in mass-weighted distance, and give 1.03 eV to phonons, so the emission peaks at 2.71 eV. Of that relaxation, 0.24 eV is the correction for the cell's size, mostly for the ions' polarisation beyond it. The motion and its forces are only those within the cell. By the forces that set off that motion, the phonons' mean energy is 50 meV, and so the Huang–Rhys factor is 20. That makes the band 0.54 eV wide at half its height in the cold, and 0.62 eV at 300 K. The two states' parabolas cross 1.8 eV up, which is the classical barrier to capture without light. Any error in HSE06's gap passes into these energies. This capture is at the level (0/−1), 0.19 eV above the valence-band top and 3.73 eV below the conduction-band bottom. That isn't among the levels above, since the state at a charge of 0 misses being stable by 0.39 eV where it comes nearest. In that state, with one unpaired electron and 80% of the atoms' spin on one Pb and three O, it has 6 O at 2.21 to 2.35 Å, where Zr had 6 O at 2.03 to 2.23 Å.", "In such a compound of Pb, HSE06's gap may be too wide as well as too narrow, and the levels' depths err with it."], "on DD-RSH-CAM": ["Our DFT code then relaxed the perfect cell and three of the defect's structures in DD-RSH-CAM, on the same lattice. The perfect cell's atoms moved by up to 0.17 Å, which gained 0.35 eV, and the defect's structures were given the same moves beforehand. The valence-band top and the gap of 4.42 eV are DD-RSH-CAM's by our DFT code for the crystal's own cell, whose atoms were relaxed likewise, but on a k-mesh and with its symmetry kept. That widened the gap by 0.08 eV. DD-RSH-CAM's share of exact exchange falls from 100% at short range to 18% at long range, which is the inverse of the crystal's electronic permittivity, and is half way between at 0.4 Å. Where a band edge is made of d levels whose shell isn't full, DD-RSH-CAM's gap can be far too wide: by 1 to 3 eV in the monoxides from MnO to NiO (Liu et al., 2020, J. Phys.: Condens. Matter 32, 015502). In our tests it is 0.7 eV too wide in TiO₂, whose shell is empty, and in LiCoO₂, whose cobalt has no moment, it is 6.5 eV where HSE06 gives 4.2.", "The study in r²SCAN has these doubts. At a charge of +1, but for the move of the valence-band top to HSE06's, holes are bound hardly more deeply than in the perfect crystal, if at all, and may lie on the host. So that charge isn't counted. The charge 0 misses being stable by 0.21 eV. But its hole is taken to move with the valence-band top from r²SCAN to HSE06, which adds 0.45 eV, while those at +1 aren't, with much the same bonds to the guest. So it may be stable, and its energy and levels aren't settled. Whether a charge more positive than 0 is stable isn't known, since that turns on an energy that this method can't give. The hybrid started only from its structures, so a level beside a charge of +1 isn't settled here either.", "At each structure's end our DFT code searched for a lower electronic state, with the net spin free. The atoms were held in that search, so it can miss a state that is lower only once they have moved. For the states that count it found none more than 0.03 eV lower.", "With r²SCAN, VASP also relaxed the states that are stable or nearly so in a larger supercell, of 160 atoms whose images lie 14.4 Å apart, and corrected them likewise. That changed their energies by +0.02 eV at +1, −0.01 eV at 0 and −0.03 eV at −1. DD-RSH-CAM wasn't run in that cell, and its energies at those charges are given the same changes. Any other charge takes the change of the nearest one that was repeated without a trapped carrier, or of that one's earlier structure where the larger cell chose another. Where its own hole is spread and not trapped, that state takes the change of the one without it.", "As the Fermi level rises through the gap, the defect's charge seems to go from +1 to −1. (+1/−1) isn't settled, and came out 0.90 eV above the valence-band top and 3.52 eV below the conduction-band bottom. It takes more than one electron at once (negative U), and there the charge 0 lies 0.40 eV higher.", "Counting from the valence-band top, the study from r²SCAN's energies, in HSE06's gap of 3.9 eV, has (+1/−1) at 0.63 eV. That puts (+1/−1) 3.23 eV below HSE06's conduction-band bottom. Not all of that study's levels are settled.", "At a charge of −1, it has 6 O at 2.18 to 2.39 Å, where Zr had 6 O at 2.01 to 2.26 Å. At a charge of +1, it has 6 O at 2.22 to 2.38 Å, where Zr had 6 O at 2.01 to 2.26 Å, and one O atom has moved 0.9 Å off its site.", "The defect's own relaxation in DD-RSH-CAM gained 0.29 eV at +1, 0.15 eV at 0 and 0.10 eV at −1.", "The following capture's numbers are only for information, and aren't settled, since one of its two states isn't counted as stable. At a charge of 0 the defect can capture an electron from the conduction-band bottom, which frees 3.92 eV. The atoms then move, by 4.4 amu^½ Å in mass-weighted distance, and give 1.12 eV to phonons, so the emission peaks at 2.80 eV. Of that relaxation, 0.24 eV is the correction for the cell's size, mostly for the ions' polarisation beyond it. The motion and its forces are only those within the cell. By the forces that set off that motion, the phonons' mean energy is 51 meV, and so the Huang–Rhys factor is 22. That makes the band 0.56 eV wide at half its height in the cold, and 0.65 eV at 300 K. The two states' parabolas cross 1.8 eV up, which is the classical barrier to capture without light. Any error in DD-RSH-CAM's gap passes into these energies. This capture is at the level (0/−1), 0.50 eV above the valence-band top and 3.92 eV below the conduction-band bottom. That isn't among the levels above, since the state at a charge of 0 misses being stable by 0.40 eV where it comes nearest. In that state, with one unpaired electron and 85% of the atoms' spin on three O and one Pb, it has 6 O at 2.20 to 2.38 Å, where Zr had 6 O at 2.01 to 2.26 Å."]}, "run_times": ["HSE06 single point, with a search for lower states, in our DFT code (80 atoms): 17 s on one H100.", "HSE06 relaxation, with a search for lower states, in our DFT code (80 atoms): 17 s on one H200.", "HSE06 band edges of the host in our DFT code (40 atoms): 43 s on 16 vCPUs (AMD EPYC).", "HSE06 relaxation of the host's own cell in our DFT code (40 atoms): 519 s on 8 vCPUs (Intel Xeon).", "HSE06 band edges of the host in our DFT code (40 atoms): 272 s on 8 vCPUs (Intel Xeon).", "HSE06 relaxation, with a search for lower states, in our DFT code, 3 runs (80 atoms): 1,405 to 1,719 s each on 8 vCPUs (AMD EPYC, Intel Xeon).", "DD-RSH-CAM single point, with a search for lower states, in our DFT code, 2 runs (80 atoms): 419 to 790 s each on 8 vCPUs (AMD EPYC, Intel Xeon).", "DD-RSH-CAM relaxation, with a search for lower states, in our DFT code, 4 runs (80 atoms): 965 to 6,369 s each on 8 vCPUs (AMD EPYC, Intel Xeon).", "DD-RSH-CAM band edges of the host in our DFT code (40 atoms): 105 s on 16 vCPUs (AMD EPYC).", "DD-RSH-CAM relaxation of the host's own cell in our DFT code (40 atoms): 431 s on 8 vCPUs (AMD EPYC).", "DD-RSH-CAM band edges of the host in our DFT code (40 atoms): 444 s on 8 vCPUs (Intel Xeon).", "HSE06 single point, with a search for lower states, in our DFT code (80 atoms): 227 s on 8 vCPUs (AMD EPYC).", "HSE06 single point of a reference in our DFT code, 2 runs (2 atoms): 27 to 41 s each on 8 vCPUs (AMD EPYC).", "r²SCAN single point, with a search for lower states, in our DFT code, 3 runs (80 atoms): 50 to 95 s each on 8 vCPUs (AMD EPYC).", "r²SCAN single point of a reference in our DFT code, 2 runs (2 atoms): 6 to 8 s each on 8 vCPUs (AMD EPYC)."]}